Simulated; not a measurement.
{"material": "Hf0.5Zr0.5O2 with Ba on 3.12% of the cation sites and compensating vacancies on 1.56% of the O sites, stress-free", "series": ["Hf0.5Zr0.5O2 with 1 X on cation sites and 1 anion vacancy, in a cell of 32 formula units, stress-free: the element X changes", "Fluorite oxides with 1 Ba on cation sites and 1 anion vacancy, in a cell of 32 formula units, stress-free: the host changes", "Hf0.5Zr0.5O2 with n Ba on cation sites and n anion vacancies, in a cell of 32 formula units, stress-free: the number n changes"], "method": "Plane-wave PAW DFT in our DFT code, with static nuclei, in a neutral periodic cell of 32 formula units, Zr16Hf15BaO63. Structures were searched with the learned potential PET-MAD, which also proposed the steps, and relaxed on r²SCAN+rVV10's forces at the k-point (¼, ¼, ¼). Values in r²SCAN, PBEsol and LDA are each relaxed again in that functional, on its own lattice, and HSE06's are single points on the r²SCAN+rVV10 structures. Energies, gaps and charges are taken on four k-points that include Γ, after a search for lower electronic states, which also tries spin in the main method, and in the others if the gap is narrow. A gap is between the last filled and the first empty level there, a defect's included. The smooth cutoff is centred at 570 eV, or 510 eV in HSE06. The cell's edges are free and its angles held. The polar phase's long axis is a, its polar and spacer layers alternate along b, and its polar axis is c. Space groups are those of the pure oxides. The starting state was tested for a plateau by relaxing its atoms further, towards 0.001 eV/Å, and then its cell if they moved, and any fall of over 0.5 meV per formula unit was kept. The reversed states and any minimum on a route weren't tested so. The cations are in one fixed quasi-random arrangement. Coordinations are Hoppe's effective ones, with their weighted bond lengths. The dopants' and vacancies' sites aren't searched again in the reversed state, so it can differ in energy. Uniform reversal is a climbing elastic band on which the rows of anions along c are held in step, as is the ions' net shift along a and b. The atoms are otherwise free. A barrier is its top over the starting state. That top wasn't tested for a second unstable direction, so a lower way may lie beside it. The polarisation is half the charge that a reversal moves along c, by Berry phases. Those phases, and the images' and the reversed state's energies, are at (¼, ¼, ¼). The steepest slope is the field along c at which the band's own path would run downhill throughout. Nothing is relaxed in a field, so it only estimates the intrinsic coercive field. Real films switch by nuclei and moving walls, at lower fields. The free path holds no atoms, and its barrier depends on the cell's size. It was searched with PET-MAD, on which its way between the saddles rests. The other methods have only the saddle that is highest in the main one.", "known_errors": ["The checks against measurements give mean differences, for r²SCAN+rVV10 unless another method is named. Our marks were set beforehand. A value's is in brackets, and changes between compositions or stresses have to be within 50% of their size, with 80% going the right way.", "The polarisation by the tetragonal route, against spontaneous ones inferred from Y-doped HfO2 films: 12% off on 3 values (mark 20%). This met our marks.", "That polarisation, against √3 times the remanent one of (111) HfO2 films with Ce, Y or Zr: 2.1 times as large on 5 values (mark 20%); the changes are 46% off; 2 of 2 go the right way. This missed our marks. A remanent value counts only the part of a film that is polar and switches.", "The steepest slope of a uniform reversal's energy against its polarisation, on the route where it's least, against the coercive fields along c of (111) HfO2 films with Ce, Y or Zr: 7.7 times as large on 5 values (mark 50%). This missed our marks. Films switch by nuclei and moving walls.", "Barriers have no measured values. Other dopants weren't checked, nor the effects of vacancies or strain.", "VASP's r²SCAN+rVV10 differs by 4% on 22 barriers (of 74 meV per formula unit on average).", "In undoped crystals, on 24 barriers (of 106 meV per formula unit on average), the differences from the RPA are 5% for r²SCAN+rVV10, 7% for r²SCAN, 5% for PBEsol, 9% for LDA and 12% for HSE06.", "The free path is searched twice, the second time harder, and the lower sound one is kept. ", "Our DFT code warns that the Berry phases' mesh is coarse, but 2×2×4 k-points changed 15 polarisations by 0.3% at most.", "Another quasi-random arrangement of the dopants changed 48 uniform barriers by 11% on average, and 37 meV per formula unit at most."], "starting_state": {"r²SCAN+rVV10": {"a_b_c_A": [5.272, 5.043, 5.091], "volume_per_cation_site_A3": 33.83, "by_element": {"Ba": {"coordination": 7.0, "bond_A": 2.595, "bader_charge_e": 1.53}, "Hf": {"coordination": 6.7, "bond_A": 2.129, "bader_charge_e": 2.73}, "Zr": {"coordination": 6.6, "bond_A": 2.143, "bader_charge_e": 2.68}, "O": {"coordination": 3.3, "bond_A": 2.136, "bader_charge_e": -1.35}}, "mean_anion_shifts_from_fluorite_A": {"tetragonal_along_a": 0.353, "polar_along_c": 0.288, "antipolar_along_c": 0.285}}, "gap_eV": {"r²SCAN+rVV10": 4.32, "HSE06": 5.4}}, "uniform_reversal": {"by the tetragonal structure": {"motion": "The threefold oxygens go back through their fluorite sites, and the same layers end polar.", "barrier_meV_per_formula_unit": {"r²SCAN+rVV10": 66.4, "r²SCAN": 64.1, "PBEsol": 62.2, "LDA": 60.5, "HSE06": 58.5}, "polarisation_uC_per_cm2": {"r²SCAN+rVV10": 47.3, "r²SCAN": 45.8, "PBEsol": 48.4, "LDA": 50.0}, "steepest_slope_as_a_field_there_and_back_MV_per_cm": {"r²SCAN+rVV10": [12.2, 5.3], "r²SCAN": [11.5, 5.3], "PBEsol": [11.4, 6.1], "LDA": [11.4, 4.9]}, "reversed_state's_energy_meV_per_formula_unit": {"r²SCAN+rVV10": 51.9, "r²SCAN": 48.5, "PBEsol": 45.4, "LDA": 47.9}, "r²SCAN+rVV10": {"band": "It began as a straight one by the undistorted tetragonal structure, since a band by way of the relaxed tetragonal minimum was higher.", "anions'_mean_travel_against_the_cations_A": 0.516, "effective_charge_of_an_anion_over_that_travel_e": -1.97, "images": {"charge_switched_uC_per_cm2": [0.0, 6.3, 12.9, 19.9, 27.2, 38.7, 45.5, 55.5, 65.2, 73.5, 81.5, 88.3, 94.6], "energy_meV_per_formula_unit": [0.0, 6.4, 21.7, 39.1, 52.0, 58.6, 58.5, 60.2, 64.3, 66.3, 63.2, 55.8, 51.9], "largest_force_left_eV_per_A": 0.05}}, "top": {"r²SCAN+rVV10": {"a_b_c_A": [5.239, 5.094, 5.1], "volume_per_cation_site_A3": 34.03, "by_element": {"Ba": {"coordination": 6.9, "bond_A": 2.539, "bader_charge_e": 1.53}, "Hf": {"coordination": 6.3, "bond_A": 2.125, "bader_charge_e": 2.73}, "Zr": {"coordination": 6.3, "bond_A": 2.136, "bader_charge_e": 2.69}, "O": {"coordination": 3.2, "bond_A": 2.134, "bader_charge_e": -1.36}}, "mean_anion_shifts_from_fluorite_A": {"tetragonal_along_a": 0.302, "polar_along_c": -0.107, "antipolar_along_c": -0.088}}, "gap_eV": {"r²SCAN+rVV10": 4.25, "HSE06": 5.36}}}, "with the layers changing roles": {"motion": "The spacer layers turn polar as the polar ones turn into spacers. Halfway is the Pbcn structure, or the tetragonal one where the antipolar shift vanishes.", "barrier_meV_per_formula_unit": {"r²SCAN+rVV10": 64.8, "r²SCAN": 61.9, "PBEsol": 60.3, "LDA": 60.0, "HSE06": 59.2}, "polarisation_uC_per_cm2": {"r²SCAN+rVV10": 48.7, "r²SCAN": 46.8, "PBEsol": 49.2, "LDA": 51.5}, "steepest_slope_as_a_field_there_and_back_MV_per_cm": {"r²SCAN+rVV10": [12.0, 10.4], "r²SCAN": [11.5, 10.5], "PBEsol": [11.6, 10.1], "LDA": [11.2, 9.4]}, "reversed_state's_energy_meV_per_formula_unit": {"r²SCAN+rVV10": 27.7, "r²SCAN": 24.7, "PBEsol": 25.5, "LDA": 29.0}, "antipolar_shift_near_halfway_A": {"r²SCAN+rVV10": 0.03, "r²SCAN": 0.05, "PBEsol": 0.03, "LDA": 0.02}, "r²SCAN+rVV10": {"anions'_mean_travel_against_the_cations_A": 0.534, "effective_charge_of_an_anion_over_that_travel_e": -1.96, "images": {"charge_switched_uC_per_cm2": [0.0, 5.3, 11.0, 17.3, 25.8, 38.2, 42.0, 47.9, 58.6, 65.8, 70.3, 79.3, 86.2, 91.9, 97.4], "energy_meV_per_formula_unit": [0.0, 4.5, 16.3, 32.3, 49.4, 58.1, 57.8, 56.9, 59.5, 63.7, 64.7, 57.7, 43.8, 32.5, 27.7], "largest_force_left_eV_per_A": 0.04}}, "top": {"r²SCAN+rVV10": {"a_b_c_A": [5.239, 5.094, 5.097], "volume_per_cation_site_A3": 34.01, "by_element": {"Ba": {"coordination": 7.1, "bond_A": 2.56, "bader_charge_e": 1.53}, "Hf": {"coordination": 6.3, "bond_A": 2.123, "bader_charge_e": 2.73}, "Zr": {"coordination": 6.2, "bond_A": 2.136, "bader_charge_e": 2.69}, "O": {"coordination": 3.2, "bond_A": 2.132, "bader_charge_e": -1.36}}, "mean_anion_shifts_from_fluorite_A": {"tetragonal_along_a": 0.299, "polar_along_c": -0.088, "antipolar_along_c": 0.104}}, "gap_eV": {"r²SCAN+rVV10": 4.34, "HSE06": 5.45}}}, "across the cation planes": {"motion": "The threefold oxygens go on through a plane of cations, by the Pbcm structure. That moves charge the opposite way to the other two routes.", "barrier_meV_per_formula_unit": {"r²SCAN+rVV10": 142.2, "r²SCAN": 153.6, "PBEsol": 144.2, "LDA": 141.4, "HSE06": 170.8}, "polarisation_uC_per_cm2": {"r²SCAN+rVV10": 64.0, "r²SCAN": 65.4, "PBEsol": 64.1, "LDA": 63.8}, "steepest_slope_as_a_field_there_and_back_MV_per_cm": {"r²SCAN+rVV10": [16.1, 16.6], "r²SCAN": [16.8, 17.7], "PBEsol": [16.6, 17.6], "LDA": [17.3, 18.5]}, "reversed_state's_energy_meV_per_formula_unit": {"r²SCAN+rVV10": 0.7, "r²SCAN": 0.8, "PBEsol": 0.6, "LDA": 0.5}, "r²SCAN+rVV10": {"anions'_mean_travel_against_the_cations_A": 0.673, "effective_charge_of_an_anion_over_that_travel_e": -2.04, "images": {"charge_switched_uC_per_cm2": [0.0, 7.6, 17.6, 30.8, 46.5, 64.5, 81.9, 97.1, 109.8, 119.9, 128.0], "energy_meV_per_formula_unit": [0.0, 7.6, 33.8, 78.0, 122.7, 141.9, 124.5, 82.6, 38.2, 9.8, 0.7], "largest_force_left_eV_per_A": 0.06}}, "top": {"r²SCAN+rVV10": {"a_b_c_A": [5.299, 4.989, 5.009], "volume_per_cation_site_A3": 33.1, "by_element": {"Ba": {"coordination": 7.2, "bond_A": 2.622, "bader_charge_e": 1.52}, "Hf": {"coordination": 6.1, "bond_A": 2.114, "bader_charge_e": 2.71}, "Zr": {"coordination": 6.0, "bond_A": 2.122, "bader_charge_e": 2.67}, "O": {"coordination": 3.0, "bond_A": 2.108, "bader_charge_e": -1.35}}, "mean_anion_shifts_from_fluorite_A": {"tetragonal_along_a": 0.359, "polar_along_c": 0.617, "antipolar_along_c": 0.618}}, "gap_eV": {"r²SCAN+rVV10": 4.08, "HSE06": 5.12}}}}, "easiest_uniform_route": {"r²SCAN+rVV10": "with the layers changing roles or by the tetragonal structure (within 2 meV)", "r²SCAN": "with the layers changing roles", "PBEsol": "with the layers changing roles or by the tetragonal structure (within 2 meV)", "LDA": "with the layers changing roles or by the tetragonal structure (within 2 meV)", "HSE06": "by the tetragonal structure or with the layers changing roles (within 2 meV)"}, "lowest_free_path_found": {"search": "PET-MAD relaxed 14 paths, towards 3 reversed states. The one that was kept, by its r²SCAN+rVV10 top, began as the route across the cation planes, taken by single rows of oxygen. It has 7 high summits in PET-MAD, of which r²SCAN+rVV10 refined 3.", "barrier_meV_per_formula_unit": {"r²SCAN+rVV10": 51.9, "r²SCAN": 55.9, "PBEsol": 51.1, "LDA": 50.8, "HSE06": 62.1}, "PET-MAD": {"deepest_well_on_the_way_under_both_polar_states_meV_per_formula_unit": 14}, "r²SCAN+rVV10": {"barrier_eV_per_cell": 1.66, "barrier_over_the_lowest_uniform_one": 0.8, "rows_of_oxygen_at_the_top": {"under a fifth of the way": 0, "on their way": 3, "over four fifths of the way": 5}}, "top": {"r²SCAN+rVV10": {"a_b_c_A": [5.264, 5.012, 5.091], "volume_per_cation_site_A3": 33.58, "by_element": {"Ba": {"coordination": 7.1, "bond_A": 2.609, "bader_charge_e": 1.53}, "Hf": {"coordination": 6.5, "bond_A": 2.123, "bader_charge_e": 2.72}, "Zr": {"coordination": 6.6, "bond_A": 2.144, "bader_charge_e": 2.68}, "O": {"coordination": 3.3, "bond_A": 2.131, "bader_charge_e": -1.35}}, "mean_anion_shifts_from_fluorite_A": {"tetragonal_along_a": 0.326, "polar_along_c": 0.81, "antipolar_along_c": 0.807}}, "gap_eV": {"r²SCAN+rVV10": 4.38, "HSE06": 5.47}}}, "changes": {"from": "Hf0.5Zr0.5O2, stress-free", "the barrier to uniform reversal by the tetragonal structure, in meV per formula unit": {"r²SCAN+rVV10": 4.2, "r²SCAN": 3.0, "PBEsol": 3.0, "LDA": 3.6, "HSE06": -0.9, "methods_agree_on_the_sign": "too close to tell"}, "the barrier to uniform reversal with the layers changing roles, in meV per formula unit": "Not compared, as the two cases' bands pass by different structures halfway.", "the barrier to uniform reversal across the cation planes, in meV per formula unit": {"r²SCAN+rVV10": -6.0, "r²SCAN": -8.2, "PBEsol": -8.2, "LDA": -6.9, "HSE06": -10.7, "methods_agree_on_the_sign": "yes"}, "the barrier on the lowest free path found, in meV per formula unit": {"r²SCAN+rVV10": -4.9, "r²SCAN": -5.5, "PBEsol": -5.2, "LDA": -5.1, "methods_agree_on_the_sign": "yes"}, "the polarisation that reverses by the tetragonal structure, in μC/cm²": {"r²SCAN+rVV10": -6.5, "r²SCAN": -6.2, "PBEsol": -6.1, "LDA": -6.7, "methods_agree_on_the_sign": "yes"}, "the polarisation that reverses across the cation planes, in μC/cm²": {"r²SCAN+rVV10": -3.3, "r²SCAN": -3.1, "PBEsol": -2.9, "LDA": -2.9, "methods_agree_on_the_sign": "yes"}}, "r²SCAN+rVV10_structure_at_the_top_with_the_layers_changing_roles": {"cell_A": [[10.478, 0.0, 0.0], [0.0, 10.188, 0.0], [0.0, 0.0, 10.194]], "fractional_positions": {"Ba": "0.9832 0.9795 0.9971", "Hf": "0.0101 0.0009 0.5311; 0.9930 0.2669 0.7804; 0.0109 0.4911 0.5223; 0.9860 0.7596 0.2828; 0.2580 0.2561 0.5234; 0.2560 0.7578 0.5233; 0.4858 0.2505 0.2718; 0.4967 0.2571 0.7704; 0.5063 0.5007 0.0256; 0.5054 0.4945 0.5248; 0.4909 0.7542 0.2780; 0.7435 0.0232 0.7618; 0.7480 0.2562 0.0311; 0.7614 0.2662 0.5294; 0.7458 0.7453 0.0363", "Zr": "0.9849 0.2466 0.2692; 0.0103 0.5015 0.0356; 0.0186 0.7315 0.7560; 0.2336 0.9951 0.2704; 0.2520 0.0050 0.7686; 0.2540 0.2449 0.0236; 0.2432 0.4960 0.2754; 0.2516 0.4960 0.7826; 0.2606 0.7519 0.0300; 0.5091 0.0035 0.0229; 0.5025 0.9982 0.5230; 0.4988 0.7452 0.7635; 0.7393 0.0040 0.2756; 0.7416 0.4989 0.2823; 0.7532 0.5145 0.7827; 0.7601 0.7651 0.5330", "O": "0.1542 0.1189 0.1344; 0.0751 0.1084 0.3748; 0.1695 0.1031 0.6091; 0.1100 0.1296 0.8544; 0.0985 0.3669 0.1517; 0.1464 0.3710 0.4018; 0.1087 0.3658 0.6462; 0.1502 0.3718 0.9002; 0.1678 0.6031 0.1265; 0.0836 0.6148 0.3832; 0.1560 0.6192 0.6401; 0.1025 0.6125 0.8868; 0.1143 0.8476 0.1596; 0.1416 0.8712 0.4045; 0.1109 0.8687 0.6451; 0.1697 0.8603 0.8844; 0.4062 0.1390 0.1273; 0.3302 0.1425 0.3745; 0.4082 0.1378 0.6328; 0.3540 0.1325 0.8835; 0.3505 0.3813 0.1477; 0.3967 0.3827 0.4005; 0.3576 0.3808 0.6491; 0.4033 0.3812 0.8972; 0.4119 0.6383 0.1350; 0.3334 0.6411 0.3801; 0.4050 0.6324 0.6294; 0.3555 0.6306 0.8851; 0.3554 0.8878 0.1462; 0.3915 0.8817 0.3996; 0.3608 0.8779 0.6461; 0.4263 0.8777 0.8941; 0.6502 0.1151 0.1321; 0.5761 0.1064 0.3728; 0.6513 0.1323 0.6254; 0.5988 0.1297 0.8814; 0.5972 0.3644 0.1466; 0.6438 0.3671 0.4019; 0.6092 0.3825 0.6539; 0.6536 0.3900 0.9034; 0.6547 0.6063 0.1389; 0.5819 0.6115 0.3842; 0.6551 0.6323 0.6439; 0.6058 0.6380 0.8984; 0.5972 0.8614 0.1418; 0.6432 0.8668 0.3997; 0.6116 0.8852 0.6551; 0.7099 0.9024 0.9135; 0.8846 0.1443 0.1394; 0.8259 0.1440 0.3854; 0.9098 0.1440 0.6317; 0.8416 0.1597 0.8730; 0.8471 0.3885 0.1488; 0.8953 0.3845 0.4021; 0.8582 0.3913 0.6531; 0.9019 0.4051 0.8969; 0.9089 0.6386 0.1360; 0.8302 0.6448 0.3851; 0.9088 0.6342 0.6263; 0.8556 0.6728 0.8795; 0.8408 0.8673 0.1660; 0.8934 0.8883 0.4098; 0.8665 0.8883 0.6691"}}, "run_times": ["tighter r²SCAN+rVV10 relaxations of the phases in our DFT code, 4 runs (95 atoms): 71 to 148 s each on 8 vCPUs (AMD EPYC, Intel Xeon).", "one route's r²SCAN+rVV10 relaxations and elastic bands in our DFT code, with starts and steps from PET-MAD, 2 runs (95 atoms): 1,143 to 1,645 s each on 4 vCPUs (AMD EPYC).", "one route's r²SCAN+rVV10 relaxations and elastic bands in our DFT code, with starts and steps from PET-MAD, 2 runs (95 atoms): 556 to 1,628 s each on 8 vCPUs (AMD EPYC).", "a search for paths with PET-MAD, and its r²SCAN+rVV10 saddles in our DFT code, 2 runs (95 atoms): 678 to 1,183 s each on 16 vCPUs (AMD EPYC).", "r²SCAN+rVV10 single points in our DFT code, with a search for lower electronic states and Bader charges (95 atoms): 576 s on 16 vCPUs (AMD EPYC).", "the phases, bands and saddle relaxed again in r²SCAN, in our DFT code, with steps from PET-MAD (95 atoms): 1,368 s on 8 vCPUs (AMD EPYC).", "tighter r²SCAN relaxations of the phases in our DFT code (95 atoms): 203 s on 8 vCPUs (AMD EPYC).", "r²SCAN single points in our DFT code, with a search for lower electronic states (95 atoms): 277 s on 16 vCPUs (AMD EPYC).", "the phases, bands and saddle relaxed again in PBEsol, in our DFT code, with steps from PET-MAD (95 atoms): 936 s on 8 vCPUs (AMD EPYC).", "tighter PBEsol relaxations of the phases in our DFT code (95 atoms): 150 s on 8 vCPUs (AMD EPYC).", "PBEsol single points in our DFT code, with a search for lower electronic states (95 atoms): 83 s on 16 vCPUs (AMD EPYC).", "the phases, bands and saddle relaxed again in LDA, in our DFT code, with steps from PET-MAD (95 atoms): 1,314 s on 8 vCPUs (AMD EPYC).", "tighter LDA relaxations of the phases in our DFT code (95 atoms): 258 s on 8 vCPUs (Intel Xeon).", "LDA single points in our DFT code, with a search for lower electronic states (95 atoms): 60 s on 16 vCPUs (AMD EPYC).", "HSE06 single points in our DFT code, with a search for lower electronic states (95 atoms): 65 s on one H200.", "r²SCAN+rVV10 single points in our DFT code, with a search for lower electronic states and Berry phases (95 atoms): 843 s on 16 vCPUs (AMD EPYC).", "r²SCAN single points in our DFT code, with a search for lower electronic states and Berry phases (95 atoms): 964 s on 16 vCPUs (AMD EPYC).", "PBEsol single points in our DFT code, with a search for lower electronic states and Berry phases (95 atoms): 227 s on 16 vCPUs (AMD EPYC).", "LDA single points in our DFT code, with a search for lower electronic states and Berry phases (95 atoms): 505 s on 16 vCPUs (Intel Xeon)."]}